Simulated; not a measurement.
{"subject": "a clean grain boundary", "material": "Os (hcp)", "boundary": "(30-32)[1-210] symmetric tilt boundary", "method": "Plane-wave PAW DFT in our DFT code, at 0 K, without vibrations or spin–orbit coupling. The cell is a periodic bicrystal of 64 atoms, with two equivalent boundaries about 12 Å apart. r²SCAN relaxed its atoms (to 0.01 eV/Å, from a shaken start in place of the program's test for saddles) and its third vector, with the other two held at r²SCAN's bulk lattice. The boundary's energy is the bicrystal's excess over the perfect crystal, on the same k-points in the plane. The work of separation is the energy to part one boundary into two faces in the same repeat, so it has no plastic work and no larger reconstruction. The faces are as the cut leaves them, and may keep part of the boundary. r²SCAN relaxed the faces on a coarser mesh, and their energy is on the bicrystal's. The values in PBEsol and RPBE are single points on r²SCAN's structures, scaled evenly to each method's own bulk volume. The bicrystal's mesh has 96 k-points, a Gaussian smearing of 0.15 eV is extrapolated to none, and the smooth cutoff's middle is 540 eV in r²SCAN, 450 eV in PBEsol and 450 eV in RPBE. The search for lower electronic states was on for these energies.", "search": "Potentials only proposed the structures. 2,577 trials, many with annealing, varied the grains' slide and the boundary's number of atoms, in repeats of up to 2 coincidence cells. Most ran on the learned potential NEP89, and the learned potential PET-MAD ranked the best. The first two searches, which were independent, ended on the same energy. r²SCAN relaxed 4 candidates, and this is the lowest that ended soundly, or the simplest within 0.003 J/m² plus 0.7% of it. The cut is the weakest that the potential found among 52 flat and wavy ones, with the two weakest compared in r²SCAN.", "lab_check": "This sort missed its lab check, of clean boundaries in metals. The median of three of our higher-energy boundaries stood for a polycrystal. The energies were measured hot, and ours are at 0 K. Works of separation are unchecked.", "our_tests": "These are of samples from all our crystals. Of 62 boundaries searched again, about three times as long and from other seeds, 4 fell by 3 to 5% in energy and no other by over 1%. In 30, grains 1.7 times as thick changed the energy by 1.3% on average (at most 6.5%), and the excess volume by 0.03 Å (10% of its mean). Relaxing 13 again, with no symmetry and the program's own tolerances and test for saddles, left 12 within 0.5%, while one grain of the other transformed. On six, VASP's r²SCAN was within 3% of our DFT code's in the work of separation, and in the energy within 4%, or 0.003 J/m² for a twin of 0.02.", "geometry": {"relation": "The upper grain is the lower one turned by 180° about the boundary's normal.", "disorientation_deg": 40, "lower_grain's_directions": {"x": "[1-210]", "y": "[10-1-3]"}, "r²SCAN_lattice_constants_A": [2.738, 2.738, 4.318], "in_series": ["symmetric tilt about [1-210], at 140° (the tilt angle, which is 0° on (0001))", "twins by 180° about the boundary's normal"]}, "boundary_energy_J_m2": {"r²SCAN": 2.095, "PBEsol": 2.168, "RPBE": 1.925}, "work_of_separation_J_m2": {"r²SCAN": 5.7, "PBEsol": 6.0, "RPBE": 4.87}, "agreement": "The methods agree on the sign of the boundary's energy, and span 12% of r²SCAN's value. The methods agree on the sign of the work of separation, and span 20% of r²SCAN's value.", "r²SCAN_plain_faces": {"about": "r²SCAN relaxed the perfect crystal's slab, 14 Å thick or more and in its smallest repeat, at the flat cut on this plane that the potential found weakest. Where the grains' planes differ, it's the mean of their two slabs. The work to those faces is the work of that cleaving less the boundary's energy.", "work_of_cleaving_the_perfect_crystal_J_m2": 7.65, "work_of_separation_to_those_faces_J_m2": 5.56}, "r²SCAN_form": {"about": "A bond joins atoms within 3.28 Å. An atom is disturbed if its nearest shells, of twelve or more atoms, lie, as a root mean square, over a tenth of the shortest bond from their places in either grain. A hole's radius is the distance from its middle to the nearest nucleus. Counts are for one boundary.", "excess_volume_A3_per_A2": 0.22, "repeat_in_coincidence_cells": 1, "repeat's_area_A2": 37.8, "the_boundary's_plane_is": "no mirror or glide plane", "disturbed_atoms_per_nm2": 31.8, "net_bonds_missing_per_nm2": 5.3, "bonds_cut_in_separation_per_nm2": 47.7, "shortest_distances_A": {"bicrystal": {"Os–Os": 2.48}, "bulk": {"Os–Os": 2.68}}, "roomiest_hole's_radius_A": {"bicrystal": 2.15, "bulk": 1.91}}, "r²SCAN_sites": {"about": "The 12 most disturbed of the boundary's unlike sites, and then the bulk's.", "columns": ["element", "height_over_the_boundary_A", "in_each_repeat", "bonds", "shortest_bond_A", "mean_bond_A", "voronoi_volume_A3", "bader_charge_e"], "rows": [["Os", 0.75, 1, 13, 2.68, 2.8, 14.9, -0.02], ["Os", -2.39, 1, 12, 2.65, 2.74, 14.6, 0.0], ["Os", 2.42, 1, 12, 2.65, 2.74, 14.7, 0.0], ["Os", -0.7, 1, 13, 2.69, 2.79, 14.8, -0.02], ["Os", -0.72, 1, 12, 2.58, 2.78, 15.1, 0.04], ["Os", 0.78, 1, 12, 2.59, 2.78, 15.1, 0.04], ["Os", -1.49, 1, 11, 2.6, 2.72, 15.1, 0.0], ["Os", 1.55, 1, 11, 2.62, 2.72, 15.1, 0.0], ["Os", -2.52, 1, 11, 2.48, 2.65, 13.5, 0.0], ["Os", 2.54, 1, 11, 2.49, 2.65, 13.6, -0.01], ["Os", 0.35, 1, 11, 2.49, 2.72, 14.4, -0.01], ["Os", -0.34, 1, 11, 2.48, 2.7, 14.3, -0.01], ["Os", "bulk", null, 12, 2.68, 2.71, 14.0, 0.0]]}, "r²SCAN_other_forms": [{"repeat_in_coincidence_cells": 1, "boundary_energy_J_m2": 2.212, "excess_volume_A3_per_A2": 0.16}, {"repeat_in_coincidence_cells": 1, "boundary_energy_J_m2": 2.377, "excess_volume_A3_per_A2": 0.28}], "r²SCAN_structure": {"about": "The relaxed bicrystal, in Cartesian Å. One boundary lies at z = 12.10, and the other at about 0.", "cell": [[2.738, 0.0, 0.0], [0.0, 13.793, 0.0], [0.0, 0.0, 24.191]], "atoms": ["Os 1.37 6.65 0.35", "Os 0.00 9.39 0.75", "Os 1.37 11.70 0.78", "Os 0.00 3.03 1.55", "Os 1.37 0.80 1.61", "Os 0.00 5.57 2.42", "Os 1.37 7.86 2.54", "Os 0.00 12.66 3.00", "Os 1.37 10.38 3.06", "Os 0.00 1.49 3.82", "Os 1.37 3.79 3.83", "Os 1.37 6.34 4.65", "Os 0.00 8.63 4.66", "Os 1.37 13.52 5.24", "Os 0.00 11.19 5.27", "Os 1.37 2.31 6.03", "Os 0.00 4.58 6.11", "Os 1.37 9.48 6.87", "Os 0.00 7.17 6.91", "Os 1.37 12.05 7.47", "Os 0.00 0.55 7.48", "Os 0.00 3.10 8.31", "Os 1.37 5.40 8.34", "Os 0.00 10.30 9.08", "Os 1.37 8.02 9.16", "Os 0.00 12.82 9.57", "Os 1.37 1.31 9.71", "Os 0.00 6.05 10.55", "Os 1.37 3.83 10.60", "Os 0.00 9.04 11.37", "Os 1.37 11.36 11.39", "Os 0.00 0.21 11.75", "Os 1.37 7.14 12.45", "Os 0.00 4.41 12.85", "Os 1.37 2.10 12.88", "Os 0.00 10.76 13.65", "Os 1.37 13.00 13.70", "Os 0.00 8.22 14.52", "Os 1.37 5.94 14.63", "Os 0.00 1.13 15.10", "Os 1.37 3.41 15.15", "Os 0.00 12.30 15.91", "Os 1.37 10.00 15.92", "Os 1.37 7.46 16.75", "Os 0.00 5.16 16.75", "Os 1.37 0.28 17.33", "Os 0.00 2.60 17.37", "Os 1.37 11.48 18.13", "Os 0.00 9.21 18.20", "Os 1.37 4.31 18.97", "Os 0.00 6.63 19.00", "Os 1.37 1.75 19.56", "Os 0.00 13.24 19.58", "Os 0.00 10.69 20.40", "Os 1.37 8.39 20.43", "Os 0.00 3.49 21.18", "Os 1.37 5.77 21.26", "Os 0.00 0.97 21.67", "Os 1.37 12.48 21.80", "Os 0.00 7.74 22.65", "Os 1.37 9.96 22.70", "Os 0.00 4.75 23.47", "Os 1.37 2.44 23.49", "Os 0.00 13.58 23.85"]}, "run_times": ["search for the boundary's low forms, on the learned potential NEP89 (in LAMMPS) and the learned potential PET-MAD, 2 runs: 760 to 874 s each on 16 vCPUs (AMD EPYC).", "r²SCAN relaxation of the bulk, in our DFT code (2 atoms): 34 s on 16 vCPUs (AMD EPYC).", "r²SCAN relaxation of one form of the boundary, with single points of it and of the perfect crystal, in our DFT code, 4 runs (64 to 68 atoms): 304 to 730 s each on 16 vCPUs (AMD EPYC, AMD EPYC 9755).", "r²SCAN single points of the bicrystal and the perfect crystal, in our DFT code, 3 runs (34 to 64 atoms): 2,098 to 3,369 s each on 16 vCPUs (Intel Xeon).", "search for the weakest cut, on the learned potential PET-MAD (64 atoms): 104 s on 16 vCPUs (AMD EPYC).", "r²SCAN relaxation and single point of the cleaved cell, in our DFT code, 3 runs (38 to 64 atoms): 874 to 2,712 s each on 16 vCPUs (AMD EPYC, Intel Xeon).", "PBEsol relaxation of the bulk, in our DFT code (2 atoms): 21 s on 16 vCPUs (AMD EPYC).", "PBEsol single points of the bicrystal and the perfect crystal, in our DFT code (64 atoms): 418 s on 16 vCPUs (AMD EPYC 9R45).", "PBEsol single point of the cleaved cell, in our DFT code (64 atoms): 246 s on 16 vCPUs (AMD EPYC).", "RPBE relaxation of the bulk, in our DFT code (2 atoms): 18 s on 16 vCPUs (AMD EPYC).", "RPBE single points of the bicrystal and the perfect crystal, in our DFT code (64 atoms): 623 s on 16 vCPUs (Intel Xeon).", "RPBE single point of the cleaved cell, in our DFT code (64 atoms): 434 s on 16 vCPUs (Intel Xeon 6975P-C).", "search for the perfect crystal's weakest flat cut, on the learned potential PET-MAD (38 atoms): 30 s on 8 vCPUs (AMD EPYC)."]}